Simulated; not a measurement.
{"formula": "CsTlSiF6", "space_group": "P312", "property": "electric field gradients and quadrupole couplings", "method": {"name": "r²SCAN", "program": "dft", "known_error": "In our tests on 74 crystals, 83 quadrupole couplings of various elements lay typically 10% from the measured ones, and within 25% four times in five, though small ones can be far off."}, "notes": ["The gradients are for atoms at rest. Vzz is the tensor's principal value of largest size. A coupling is the size of eQVzz/h, for the isotope's tabulated quadrupole moment Q (Stone, IAEA, INDC(NDS)-0833, 2021).", "Spin–orbit coupling is left out, which can move the gradients at and beside Tl. In our tests it moved some heavy elements' by next to nothing, and Bi's in Bi₂Se₃ by over half.", "We haven't compared a gradient at Tl with measurement, so the known error doesn't cover it.", "The remaining notes are on the crystal's structure and ground state.", "Without spin–orbit coupling, the gap in r²SCAN of a halide of Tl or Pb is typically about 10% too narrow.", "With spin–orbit coupling a gap in r²SCAN is usually too narrow, so it needn't be nearer the real one than the gap without."], "structure": {"cell": {"a": 6.299, "c": 5.408}, "sites": [["Cs", "1a", 0, 0, 0], ["Tl", "1d", "1/3", "2/3", 0.5], ["Si", "1f", "2/3", "1/3", 0.5], ["F", "6l", 0.4452, 0.1134, 0.6812]], "relaxed_in": "r²SCAN", "starting_structure": "a calculated one from the Alexandria database"}, "values": {"sites": {"Cs": {"Vzz_1e21_V_per_m2": 0.88, "asymmetry": 0.0, "Vzz_axis": "along c", "isotope": "133Cs", "quadrupole_coupling_size_MHz": 0.073, "highest_NQR_line_MHz": 0.016}, "Tl": {"Vzz_1e21_V_per_m2": 12.9, "asymmetry": 0.0}, "Si": {"Vzz_1e21_V_per_m2": 0.105, "asymmetry": 0.0}, "F": {"Vzz_1e21_V_per_m2": 11.7, "asymmetry": 0.13}}}, "ground_state": {"method": "r²SCAN", "program": "dft", "energy_above_hull_meV_per_atom": 65, "magnetic_order": "none"}, "run_times": {"this_property": ["r²SCAN single point with electric field gradients (9 atoms, 252 k-points): 19 s on 4 vCPUs (Intel Xeon)."]}}